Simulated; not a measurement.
{"formula": "BaAu2Sn2", "space_group": "P4/nmm", "property": "phonon-limited electrical resistivity", "method": {"name": "An attempt at harmonic phonons and their coupling to the electrons by linear response in PBEsol, with spin–orbit coupling", "program": "dft", "known_error": "In our tests on 16 heavy metals it gave 0.6 to 1.3 times the measured resistivities, and typically 0.85 times."}, "notes": ["The second relaxation has no spin–orbit coupling.", "It's in PBEsol since we don't run r²SCAN's linear response with spin–orbit coupling."], "caution": "The crystal's structure or ground state is in some doubt; see the notes after the results.", "values": {"resistivity_300K_microohm_cm": null}, "structure": {"origin_choice": 2, "cell": {"a": 4.844, "c": 11.214}, "sites": [["Ba", "2c", 0.25, 0.25, 0.2421], ["Au", "2a", 0.75, 0.25, 0], ["Au", "2c", 0.25, 0.25, 0.6303], ["Sn", "2b", 0.75, 0.25, 0.5], ["Sn", "2c", 0.25, 0.25, 0.876]], "relaxed_in": "r²SCAN", "starting_structure": "a measured one from the Crystallography Open Database"}, "ground_state": {"method": "r²SCAN", "program": "dft", "energy_above_hull_meV_per_atom": 0, "magnetic_order": "none"}, "notes_on_the_results": {"notes": ["No value is given. In PBEsol it has an imaginary harmonic phonon, of 2.6i meV at Γ. The crystal may distort, or be held by its atoms' own motion, or the functional may be wrong. A mode this small can also come from too few k-points. Over the two modes of that frequency, Au has 55% of the atoms' mean square displacement and Sn 42%. That displacement is 100% in the plane of a and b. Of the mean square motion between Au and its nearest neighbours (Sn), nearly all is across the bonds. For the linear response, the crystal was first relaxed again in PBEsol, where its volume is 3.0% smaller.", "The remaining notes are on the crystal's structure and ground state.", "Learned potentials relaxed some other structures of this formula and put them higher, and DFT didn't calculate them, so one may still be lower."]}, "run_times": {"this_property": ["PBEsol single point, 2 runs (10 atoms): 8 s (32 k-points) and 19 s (384 k-points) on 4 vCPUs (AMD EPYC).", "PBEsol relaxation (10 atoms, 144 k-points, 5 steps): 21 s on 4 vCPUs (AMD EPYC).", "PBEsol+SOC DFPT electron–phonon coupling with its ground state, Boltzmann resistivity and Eliashberg equations, stopped early after an imaginary phonon (10 atoms, 243 k-points, 9-point q-mesh): 11 min on 60 vCPUs (Intel Xeon).", "Together these used 11 vCPU-hours."]}}